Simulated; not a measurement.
{"formula": "Ba3Bi2O6", "space_group": "I4/mmm", "property": "electric field gradients and quadrupole couplings", "method": {"name": "r²SCAN", "program": "dft", "known_error": "In our tests on 74 crystals, 83 quadrupole couplings of various elements lay typically 10% from the measured ones, and within 25% four times in five, though small ones can be far off."}, "notes": ["The gradients are for atoms at rest. Vzz is the tensor's principal value of largest size. A coupling is the size of eQVzz/h, for the isotope's tabulated quadrupole moment Q (Stone, IAEA, INDC(NDS)-0833, 2021, and for Bi arXiv:2503.19488). A site's number counts its element's sites in the structure's order. The gradients are calculated with harder PAW data than usual, which can change the gradients at elements other than Bi by about a tenth.", "Spin–orbit coupling is left out, which can move the gradients at and beside Bi. In our tests it moved some heavy elements' by next to nothing, and Bi's in Bi₂Se₃ by over half."], "caution": "The crystal's structure or ground state is in some doubt; see the notes after the results.", "values": {"sites": {"Ba1": {"Vzz_1e21_V_per_m2": -2.78, "asymmetry": 0.0, "isotope": "137Ba", "quadrupole_coupling_size_MHz": 15.9, "highest_NQR_line_MHz": 7.94}, "Ba2": {"Vzz_1e21_V_per_m2": -9.63, "asymmetry": 0.0, "isotope": "137Ba", "quadrupole_coupling_size_MHz": 54.9, "highest_NQR_line_MHz": 27.5}, "Bi": {"Vzz_1e21_V_per_m2": -49.8, "asymmetry": 0.0, "Vzz_axis": "along c (towards a neighbouring O)", "isotope": "209Bi", "quadrupole_coupling_size_MHz": 508, "highest_NQR_line_MHz": 84.7}, "O1": {"Vzz_1e21_V_per_m2": 6.78, "asymmetry": 0.0, "isotope": "17O", "quadrupole_coupling_size_MHz": 4.2, "highest_NQR_line_MHz": 1.26}, "O2": {"Vzz_1e21_V_per_m2": 4.38, "asymmetry": 0.1, "isotope": "17O", "quadrupole_coupling_size_MHz": 2.71, "highest_NQR_line_MHz": 0.812}}}, "structure": {"cell": {"a": 4.569, "c": 20.377}, "sites": [["Ba", "2a", 0, 0, 0], ["Ba", "4e", 0, 0, 0.1808], ["Bi", "4e", 0, 0, 0.4067], ["O", "4e", 0, 0, 0.3041], ["O", "8g", 0, 0.5, 0.0927]], "relaxed_in": "r²SCAN", "starting_structure": "a calculated one, made by putting other elements into a structure from the Materials Project or the Crystallography Open Database and relaxing it with the learned potential PET-OMat"}, "ground_state": {"method": "r²SCAN", "program": "dft", "energy_above_hull_meV_per_atom": 42, "magnetic_order": "none"}, "notes_on_the_results": {"notes": ["By Löwdin's projections, Bi's p orbital along the axis of Vzz holds 0.72 electrons, and the two across it 0.57 each on average. These counts move charge from anions to cations, so they compare only between sites with like neighbours, and to about 0.03 electron. In our tests an imbalance of under 0.2 electron followed the gradient poorly.", "The remaining notes are on the crystal's structure and ground state.", "The crystal lies 42 meV per atom above another structure of this formula, one built by analogy with a form of Ba₃Sb₂O₆, in space group P-1.", "At its size, the gap in r²SCAN is typically 20 to 40% too narrow, by our tests, and can be under half the real one."]}, "run_times": {"this_property": ["r²SCAN single point with electric field gradients (11 atoms, 243 k-points, 800 eV cutoff): 24 s on 4 vCPUs (AMD EPYC).", "r²SCAN single point (11 atoms, 243 k-points): 9 s on 4 vCPUs (AMD EPYC).", "Together these used 2.2 vCPU-minutes."]}}